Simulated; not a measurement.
{"formula": "SrB6", "space_group": "Pm-3m", "property": "relaxed structure and ground state", "method": {"name": "r²SCAN+D3", "program": "dft", "in_general": "The crystal is relaxed with density functional theory in a plane-wave PAW code, using r²SCAN+D3, with spin. That is r²SCAN, a meta-GGA functional, with the D3(BJ) correction for dispersion forces. DFT starts from a learned potential's guess (PET-MAD or PET-OMat) where that lies near the starting structure, and from the starting structure too where the guess goes far. A few collinear magnetic orders are tried wherever a moment survives, and the relaxation keeps the starting symmetry unless such an order lowers it. All this is at 0 K, for perfectly ordered crystals, without zero-point energy, spin–orbit coupling or a Hubbard U. D3 adds an attraction between pairs of atoms, whose strength goes by their elements and their numbers of neighbours. It is used with Becke–Johnson damping and without its three-body term. D4 has one, but its pair terms differ too, since they depend on charges and have other fitted numbers. In the binding between layers, chains or molecules, that difference outweighed the triples in about half of 38 crystals that we compared. For some elements the pairs' strength can change abruptly with the number of neighbours, which put steps of up to 75 meV per atom in the energies of their measured crystals as we scaled the cells. Such steps turned up with Cr, Mn, Fe, Co, Ni, Ge, Mo, Tc, Ru, Pd, In, Sn, W, Re, Tl and Pb, though seldom with some of them."}, "structure": {"cell": {"a": 4.174}, "sites": [["Sr", "1a", 0, 0, 0], ["B", "6f", 0.2032, 0.5, 0.5]], "relaxed_in": "r²SCAN+D3", "starting_structure": "a measured one from the Crystallography Open Database", "before_relaxation": {"space_group": "Pm-3m", "cell": {"a": 4.19}, "sites": [["Sr", "1a", 0, 0, 0], ["B", "6f", 0.207, 0.5, 0.5]]}}, "values": {"volume_Å3_per_atom": 10.39, "density_g_per_cm3": 3.48, "formation_energy_eV_per_atom": -0.535, "band_gap_eV": 0.0, "magnetic_order": "none"}, "measured": ["Measured at an unlisted temperature: a = 4.190 Å (Wyckoff, The Structure of Crystals, supplement to the second edition, 1935; COD 5910016). Cells that old were often given in kX units, and so may be 0.2% too short. The relaxed volume is 1.1% smaller. In the measured cell, the relaxed fractional coordinates put every atom within 0.02 Å of its measured place."], "notes_on_the_results": {"notes": ["Relaxed SrB₆: space group Pm-3m, 7 atoms in the primitive cell, 10.39 Å³ per atom, 3.48 g/cm³", "Neighbours: Sr has 24 B at 3.07 Å. B has 5 B (1 at 1.70 and 4 at 1.75 Å) and 4 Sr at 3.07 Å.", "Formation energy: −0.535 eV per atom, from fcc Sr (space group Fm-3m, ferromagnetic in r²SCAN+D3, unlike the real metal; the moments lower it by about 8 meV per atom) and α-rhombohedral B (space group R-3m).", "Magnetism: no moments survive from a start with parallel spins.", "Band gap (r²SCAN+D3): none, or under 0.05 eV, as the valence and conduction bands touch or nearly do. The density of states at the Fermi level, averaged over about 0.1 eV, is under 0.02 per eV per atom."]}, "run_times": {"this_calculation": ["The learned potential PET-MAD, first guess at the structure, which DFT may not use (7 atoms): 11 s on 4 vCPUs (Intel Xeon).", "r²SCAN+D3 single point, 4 runs (7 atoms): from 3 s (128 k-points, spin-polarised) to 3 s (256 k-points, light settings) on 4 vCPUs (AMD EPYC), summing to 12 s.", "r²SCAN+D3 relaxation (7 atoms, 500 k-points, 6 steps): 4 s on 4 vCPUs (AMD EPYC).", "r²SCAN+D3 single point with band energies, 4 runs (7 atoms, 500 k-points): from 3 s (bands at 10 k-points) to 6 s (bands at 340 k-points) on 4 vCPUs (AMD EPYC), summing to 16 s.", "s-dftd3, D3 dispersion energies at several volumes (7 atoms): 1 s on 4 vCPUs (AMD EPYC).", "Together these used 2.9 vCPU-minutes."]}}